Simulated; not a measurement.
{"formula": "CaVO3", "space_group": "P-1", "property": "electronic permittivity and Born charges", "method": {"name": "HSE06 perturbation theory, with the ions held, on the structure from r²SCAN+U (U = 1 eV on V), in its magnetic order", "program": "dft", "known_error": "In our tests of HSE06 on 15 magnetic insulators, beside four in which it gave no value or didn't finish, the electronic permittivity was typically 6% from the measured one, and no crystal's mean error was much over 10%, except in two compounds of Eu, whose values were 20 and 51% too high."}, "notes": ["The indices and the reflectance, at normal incidence, hold well below the gap and above the vibrations, and the polarisability is by Clausius and Mossotti's relation. A single permittivity is a mean over directions, and the single index and the reflectance follow from the mean electronic permittivity. The principal indices are listed lowest first, and the birefringence is their spread.", "Tensors have x along a and y in the plane of a and b, and a Born tensor is that of the atom at its site's listed position, with a row for each direction of the field. An element's sites are numbered in the structure's order.", "The structure's stability wasn't tested in HSE06.", "The remaining notes are on the crystal's structure and ground state.", "r²SCAN+U can choose the wrong magnetic order, or give one to a crystal that really has none.", "A U can give moments to a compound with one d electron that really has none, as it does the metal SrVO₃, and VO₂, whose ions really pair."], "caution": "Some of these results are doubtful; see the notes after them.", "structure": {"cell": {"a": 5.226, "b": 5.306, "c": 5.38, "alpha": 119.33, "beta": 119.14, "gamma": 90.13}, "sites": [["Ca", "2i", 0.2472, 0.7602, 0.5033], ["V", "1a", 0, 0, 0], ["V", "1e", 0.5, 0.5, 0], ["O", "2i", 0.2311, 0.2106, 0.4999], ["O", "2i", 0.2317, 0.3303, 0.048], ["O", "2i", 0.2857, 0.7992, 0.9842]], "relaxed_in": "r²SCAN+U (U = 1 eV on V)", "starting_structure": "a calculated one from the Alexandria database"}, "values": {"electronic_permittivity": 5.83, "refractive_index": 2.42, "principal_refractive_indices": [2.34, 2.418, 2.486], "birefringence": 0.146, "reflectance_below_the_gap": 0.172, "electronic_polarisability_Å3_per_formula_unit": 7.94, "electronic_permittivity_tensor": [[6.17, -0.02, -0.06], [-0.02, 5.85, -0.02], [-0.06, -0.02, 5.48]], "born_charges_e": [{"site": "Ca", "mean": 2.47, "tensor": [[2.5, -0.02, -0.05], [-0.02, 2.4, -0.01], [-0.02, 0.01, 2.51]]}, {"site": "V1", "mean": 6.59, "tensor": [[7.35, -0.18, -0.06], [-1.6, 6.49, 0.16], [-0.23, -0.38, 5.94]]}, {"site": "V2", "mean": 6.58, "tensor": [[7.26, 0.19, -0.38], [1.59, 6.54, -0.29], [0.03, 0.39, 5.94]]}, {"site": "O1", "mean": -2.83, "tensor": [[-1.82, 0, -0.03], [0, -1.74, 0.02], [0, -0.03, -4.94]]}, {"site": "O2", "mean": -3.11, "tensor": [[-3.98, -1.74, 0.23], [-1.97, -3.59, 0.06], [0.11, -0.07, -1.76]]}, {"site": "O3", "mean": -3.11, "tensor": [[-4.01, 1.75, 0.07], [2.0, -3.58, 0], [0.02, 0.08, -1.74]]}]}, "ground_state": {"method": "r²SCAN+U", "program": "dft", "energy_above_hull_meV_per_atom": 11, "magnetic_order": "antiferromagnetic"}, "notes_on_the_results": {"notes": ["Where the gap without exact exchange is narrow or closed, as it is here, HSE06's electronic permittivity can be far off.", "The remaining notes are on the crystal's structure and ground state.", "The crystal lies 11 meV per atom above another structure of this formula, one from the Materials Project in space group P2_1/c."]}, "run_times": {"this_property": ["HSE06 single point (20 atoms, 36 k-points, spin-polarised): 7.4 min on 16 vCPUs (AMD EPYC).", "HSE06 DFPT permittivity and Born charges with their ground state (20 atoms, 36 k-points, further k-points of its own for the field's response, spin-polarised): 18 min on 32 vCPUs (Intel Xeon).", "Together these used 12 vCPU-hours."]}}